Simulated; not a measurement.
{"formula": "Ca2B2O5", "space_group": "P2_1/c", "property": "Seebeck coefficient against doping and temperature", "of": {"carriers": "electrons"}, "method": {"name": "Boltzmann equation at a constant relaxation time, on HSE06's bands with spin–orbit coupling, as our own script fitted them to its levels and r²SCAN's", "program": "The DFT code and BoltzTraP2 26.3.1", "known_error": "In our only tests with gaps over 1 eV in r²SCAN, on three oxides and TiCoSb, whose gaps reach 2.2 eV, it fell short of all 14 measured coefficients, typically by a third. Our checks add no k-points between the lines that a note describes, so a value can occasionally be off by several times what they show, above all where many bands cross near an edge, as in a supercell."}, "notes": ["Each mass is that of one parabolic band with as many electrons and the same conductivity or Seebeck coefficient.", "The values without an axis are for grains of all orientations side by side. In so low a symmetry the axes are the conductivity's principal ones, which are found anew at each doping and temperature.", "While one sign of carrier conducts, the coefficient depends on how the relaxation time changes with energy, and not on its length. The second set of values has scattering in proportion to the density of states, which in doped crystals missed measurements by more, nearly always falling short, and sometimes had the wrong sign.", "The highest power factor is sought among the dopings of 10¹⁷ to 10²¹ per cm³ that give the coefficient the carriers' own sign, and leave the Fermi level within 0.5 eV of the gap.", "Doping only moves the Fermi level in the static crystal's bands, which is crude at 10²¹ per cm³. Phonon drag and polarons are left out, and whether the crystal can be so doped or so heated isn't calculated.", "The remaining notes are on the crystal's structure and ground state.", "The gap in r²SCAN is typically 20 to 30% too narrow, by our tests."], "caution": "Some of these results are doubtful; see the notes after them.", "structure": {"cell": {"a": 7.188, "b": 5.171, "c": 11.499, "beta": 93.23}, "sites": [["Ca", "4e", 0.119, 0.0621, 0.3673], ["Ca", "4e", 0.3756, 0.6, 0.1656], ["B", "4e", 0.1626, 0.0608, 0.0886], ["B", "4e", 0.3449, 0.5762, 0.4042], ["O", "4e", 0.0914, 0.5824, 0.6747], ["O", "4e", 0.1439, 0.1805, 0.5712], ["O", "4e", 0.2702, 0.5954, 0.5147], ["O", "4e", 0.3546, 0.1473, 0.8441], ["O", "4e", 0.3932, 0.695, 0.857]], "relaxed_in": "r²SCAN", "starting_structure": "a measured one from the Crystallography Open Database"}, "values": {"net_doping_per_cm3": [1e+18, 1e+19, 1e+20, 1e+21], "seebeck_coefficient_microvolt_per_K": {"300 K": [-410, -218, -72, null], "600 K": [-500, -304, -129, null], "900 K": [-554, -358, -173, null]}, "seebeck_coefficient_with_scattering_by_density_of_states_microvolt_per_K": {"300 K": [-365, -177, -46, null], "600 K": [-452, -258, -91, null], "900 K": [-503, -307, -127, null]}, "seebeck_coefficient_by_axis_microvolt_per_K": {"best conducting": {"300 K": [-410, -218, -72, null], "600 K": [-501, -305, -130, null], "900 K": [-555, -358, -174, null]}, "second": {"300 K": [-409, -218, -71, null], "600 K": [-500, -304, -129, null], "900 K": [-554, -356, -172, null]}, "third": {"300 K": [-409, -218, -71, null], "600 K": [-500, -304, -129, null], "900 K": [-554, -358, -174, null]}}, "conductivity_over_relaxation_time_1e18_per_ohm_m_s": {"300 K": [0.054, 0.53, 5.1, null], "600 K": [0.052, 0.52, 5.0, null], "900 K": [0.05, 0.5, 4.9, null]}, "conductivity_over_relaxation_time_by_axis_1e18_per_ohm_m_s": {"best conducting": {"300 K": [0.066, 0.65, 6.3, null], "600 K": [0.064, 0.64, 6.2, null], "900 K": [0.062, 0.62, 6.0, null]}, "second": {"300 K": [0.051, 0.51, 4.8, null], "600 K": [0.049, 0.49, 4.7, null], "900 K": [0.047, 0.47, 4.6, null]}, "third": {"300 K": [0.045, 0.45, 4.2, null], "600 K": [0.043, 0.43, 4.2, null], "900 K": [0.042, 0.42, 4.0, null]}}, "fermi_level_above_the_conduction_band_bottom_eV": {"300 K": [-0.06, 0.01, 0.14, null], "600 K": [-0.17, -0.05, 0.13, null], "900 K": [-0.31, -0.12, 0.1, null]}, "conductivity_mass_in_electron_masses": {"300 K": [0.52, 0.53, 0.55, null], "600 K": [0.54, 0.54, 0.56, null], "900 K": [0.56, 0.56, 0.58, null]}, "seebeck_mass_in_electron_masses": {"300 K": [0.52, 0.52, 0.53, null], "600 K": [0.53, 0.53, 0.54, null], "900 K": [0.53, 0.54, 0.54, null]}, "highest_power_factor_over_relaxation_time_1e10_W_per_m_K2_s": {"300 K": 3.0, "600 K": 8.4, "900 K": 15}, "doping_at_that_power_factor_per_cm3": {"300 K": 3e+19, "600 K": 1e+20, "900 K": 2e+20}, "seebeck_coefficient_at_that_power_factor_microvolt_per_K": {"300 K": -132, "600 K": -132, "900 K": -134}, "gap_of_these_bands_eV": 6.61}, "ground_state": {"method": "r²SCAN", "program": "dft", "energy_above_hull_meV_per_atom": 5, "magnetic_order": "none"}, "notes_on_the_results": {"notes": ["The bands are r²SCAN's, corrected by a fit to HSE06's own levels at 36 k-points. Near the edges the fit misses a point that is left out of it by about 3 meV, on average.", "The bands have a gap of 6.61 eV, against a gap of 5.48 eV in r²SCAN with spin–orbit coupling.", "Within 0.3 eV of their bottom, the conduction bands have minima at Γ (one valley).", "The sums count the calculated bands' states within 1.2 eV of the band edges, with BoltzTraP2's limit on the Fermi function's argument (fd._FD_XMAX) set to 60. For the second set, our script finds the mean squared velocity at each energy in bins of 0.005 meV, on up to eight randomly shifted k-meshes.", "BoltzTraP2 interpolated the bands from 663 k-points that symmetry leaves distinct, and misses further points near the edges by about 1 meV. The crystal's lattice planes lie up to 11.5 Å apart, so each k-point near a band edge was put on a line of 16 across the zone, at right angles to those planes. As a check, the sums were repeated with lines of half as many, and with a Fourier series that is smoother from one line to the next, each time with other random shifts. That changes the given tables of Seebeck coefficients and conductivities by 1% or less, with a coefficient's size taken as at least 86 μV/K and at most 500.", "A null Seebeck coefficient at one doping is where the Fermi level would lie over 0.5 eV beyond the gap, which wasn't calculated.", "The remaining notes are on the crystal's structure and ground state.", "The crystal lies 5 meV per atom above another structure of this formula, a measured one (COD 9017592) in space group P2_1/c too but with its atoms arranged differently."]}, "run_times": {"this_property": ["r²SCAN+SOC single point with band energies, 5 runs (36 atoms, 24 k-points): from 18 s (bands at 6 k-points) to 87 s (bands at 35 k-points) on 16 vCPUs, summing to 4.1 min.", "Gaussian-process model of a hybrid's correction to the bands, 3 runs: 1 to 2 s each on 4 vCPUs, summing to 5 s.", "HSE06+SOC single point with band energies, 5 runs (36 atoms, 12 k-points, bands at 6 k-points, light settings): 57 s to 3.6 min each on 32 vCPUs, summing to 9.2 min.", "r²SCAN+SOC single point with band energies, 8 runs (36 atoms, 24 k-points): from 3.0 min (bands at 67 k-points) to 6.7 min (bands at 66 k-points) on 16 vCPUs (Intel Xeon), summing to 32 min.", "BoltzTraP2, band interpolation and Boltzmann transport, 3 runs (36 atoms, 22 bands): from 32 s (337 irreducible k-points) to 41 s (663 irreducible k-points) on 4 vCPUs (AMD EPYC), summing to 1.8 min.", "BoltzTraP2, band interpolation and search for valleys (36 atoms, 22 bands, 138 irreducible k-points): 4 s on 4 vCPUs (AMD EPYC).", "Together these used 15 vCPU-hours."]}}